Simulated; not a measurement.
{"property": "XPS core-level shifts at a defect", "host": "silicon", "formula": "Si", "space_group": "Fd-3m", "defect": "B on a site of Si next to an interstitial H", "symbol": "B_Si–H_i(0)", "charge": 0, "series": ["Core-level shifts of B in silicon", "Core-level shifts of the host's atoms around a guest on a site of Si next to an interstitial H in silicon"], "method": "Every value is calculated by DFT, and not measured, in the plane-wave PAW program VASP 6.6.1. The cell has 216 sites, on a lattice from r²SCAN in our DFT code, with one mean-value k-point, a cutoff of 320 eV and the PAW files B_GW, H and Si_GW. The start is the lowest state of this charge in an earlier search of many sites, shapes and spins, in r²SCAN and HSE06. Its relaxation is in the meta-GGA r²SCAN, as a closed shell. That state's bonds, charges and core levels are used to choose at most three atoms, within 5.5 Å of the defect. On that structure, r²SCAN, the screened hybrid HSE06 and the GGA PBEsol give each one's binding energy as the difference of two total energies (ΔSCF), without and with a whole core hole. Its electron leaves the cell, the valence electrons relax, and the atoms and the other core electrons are held. The hole has no spin, and there is no spin–orbit coupling. Such an energy holds a constant of the PAW file, so only its shift is given, from a reference in the same supercell. Our own code aligns each cell with the perfect one by its far atoms' core levels, and takes out the potential of a charged defect's images, as Kumagai and Oba's point charges (Phys. Rev. B 89, 195205) in the crystal's calculated static permittivity. The warm-ups start from neutral atoms' density, which in a charged cell draws a harmless warning from VASP's mixer (BRMIX).", "definitions": "A positive shift is to a higher binding energy. It's that between two peaks of one sample, with one Fermi level, in the limit of few defects. A defect that moves the Fermi level also moves all the peaks together, which isn't counted. A charged defect's own potential is counted, with no screening by free carriers or by a nearby defect of the other sign. The initial-state part is from the Kohn–Sham core level in the ground state, and the screening part is the rest, which is negative where the electrons screen the hole better than at the reference. The final state is the one that an SCF with a closed shell reached, and there are no satellites, widths or intensities. Few atoms lie beside a dilute defect, so a shift doesn't show that its peak could be seen. A small v is a vacancy.", "lab_check": "This method missed its lab check, whose mark was a mean miss of 25%. On 36 shifts of a host's atom with one or two known bonds changed, r²SCAN's mean miss was 0.63 eV, or 56% of the measured shifts' mean size (59% in HSE06 and 52% in PBEsol). Of the 34 that were measured at 0.3 eV or more, it gave 33 the right sign and 1 almost no shift, but it gave the smaller shift of Si–H in silicon the wrong sign. All are lines of O, C, Si, Ge or As, so no metal's line was checked, and none was measured at a lone defect in a bulk crystal. They are of the same bond at a surface, at an interface or in a film, where its strain, screening and charge differ. Our shift was too large in 13 of the 14 where our defect was charged (mostly O–H), and too small in 15 of the 22 where it was neutral. On 6 shifts between two forms of a guest, mostly in heavily doped or implanted samples, r²SCAN's mean miss was 2.55 eV (89%), with every sign right. Most of that miss is from two shifts in SiO₂ between forms of opposite charge, which it made about 2.5 times too large.", "known_error": "In our tests in r²SCAN, a cell about twice as large moved 35 shifts at 16 charged defects by a mean 0.02 eV (1.5% of their mean size) and at most 0.08, and 12 shifts at 6 neutral ones by a mean 0.04 eV (6%) and at most 0.15, at a deep defect in silicon. A cutoff of 600 eV with harder PAW files for the light elements moved 20 shifts by a mean 0.01 eV (0.7%). Like atoms' core levels in the perfect cells differ by up to 0.04 eV, and mostly by under 0.01, so a shift of under 0.1 eV means little. Searching 61 defects again, with three times the random moves, found a lower state at 7 of their 183 stable charges (4%).", "notes": ["H has no core level.", "With one k-point, atoms that should be alike beside a deep defect in silicon can differ in their places and shifts, and the most shifted of them is the one given. ", "In our test on one pair of gas molecules, the frozen core of this PAW file for B made the B 1s shift 7% larger than all-electron ΔSCF's in PySCF.", "In our tests on a few gas molecules, the frozen core of this PAW file for Si made Si 2p shifts about 10% larger than all-electron ΔSCF's in PySCF with bonds to F or Cl, and about 20% with bonds to O."], "lines": [{"line": "B 1s", "atom": "B2", "which": "the defect's own B", "neighbours_in_r²SCAN": "1 H at 1.34 Å and 3 Si at 2.07 Å", "against": "the line of B_Si(-1) in the same crystal", "note": "With the hole the lowest empty level lies only 0.15 eV in PBEsol above the highest filled one, at this k-point, and the far atoms feel only part of the charge that they do of a hole in the perfect crystal (72% in PBEsol). So some charge may have fallen towards that hole, or another final state may lie close by, and this shift is less sure.", "shift_eV": {"r²SCAN": 0.97, "HSE06": 1.05, "PBEsol": 0.84}, "agreement_between_methods": "The three methods agree on the sign. They span 0.21 eV, or 22% of their mean size.", "parts_in_r²SCAN_eV": {"initial_state": 0.92, "screening": 0.05}, "alignment_and_images_included_in_r²SCAN_eV": 0.22, "reference_sites_in_r²SCAN": [{"neighbours": "4 Si at 2.08 Å"}]}, {"line": "Si 2p", "atom": "Si3", "which": "the Si whose bonds the defect changes most, or one of several such, which is on or near a site of its own, 1.6 Å from the nearest part of the defect", "neighbours_in_r²SCAN": "1 H at 1.61 Å, 3 Si at 2.34 Å and 1 B at 2.95 Å", "against": "the line of Si in the perfect crystal", "note": "With the hole the lowest empty level lies only 0.12 eV in PBEsol above the highest filled one, at this k-point, and the far atoms feel only part of the charge that they do of a hole in the perfect crystal (66% in PBEsol). So some charge may have fallen towards that hole, or another final state may lie close by, and this shift is less sure.", "shift_eV": {"r²SCAN": 0.69, "HSE06": 0.8, "PBEsol": 0.59}, "agreement_between_methods": "The three methods agree on the sign. They span 0.21 eV, or 30% of their mean size.", "parts_in_r²SCAN_eV": {"initial_state": 0.75, "screening": -0.06}, "alignment_and_images_included_in_r²SCAN_eV": -0.02, "reference_sites_in_r²SCAN": [{"neighbours": "4 Si at 2.36 Å"}]}], "structure_in_r²SCAN": {"shape": "One H lies between the sites, with 1 B at 1.34 Å and 1 Si at 1.61 Å. One B lies 0.32 Å from a 4-fold site of Si, with 1 H at 1.34 Å and 3 Si at 2.07 Å. Those two atoms are 1.34 Å apart.", "largest_force_eV_per_Å": 0.01, "triplet_above_the_closed_shell_at_this_structure_and_k_point_eV": 1.0, "nearest_and_most_shifted_atoms": {"columns": "atom, x, y and z (Å from the defect's middle), and initial-state shift (eV; B 1s and Si 2p) from its own site in the perfect crystal, or for one of the defect's own atoms from its reference", "rows": ["H1 0.381 0.383 0.396 –", "B2 -0.381 -0.383 -0.395 +0.92", "Si3 1.322 1.321 1.305 +0.75", "Si4 1.006 -1.469 -1.480 -0.06", "Si5 -1.469 1.004 -1.481 -0.06", "Si6 -1.468 -1.470 0.992 -0.06", "Si7 -0.216 2.566 2.553 +0.11", "Si8 2.567 -0.218 2.553 +0.11", "Si9 2.567 2.566 -0.235 +0.12", "Si10 -0.203 -2.905 -2.919 -0.09", "Si11 -2.905 -2.906 -0.220 -0.09", "Si12 -2.904 -0.205 -2.919 -0.09", "Si13 -2.871 -0.210 2.450 -0.02", "Si14 -0.209 -2.872 2.450 -0.02", "Si15 -2.870 2.464 -0.223 -0.02", "Si16 2.466 -2.872 -0.223 -0.02", "Si17 3.909 3.907 1.167 +0.08"]}, "references": {"B_Si(-1)": "One B lies on a 4-fold site of Si, with 4 Si at 2.08 Å."}, "primitive_cell_Å": ["0.0000 2.7221 -2.7221", "-2.7221 -2.7221 0.0000", "0.0000 2.7221 2.7221"], "supercell_matrix": [[-3, -6, -3], [-3, 0, 3], [-3, 0, -3]], "nearest_image_Å": 16.3}, "run_times": ["r²SCAN relaxation in VASP, with core levels and a triplet's single point, 2 runs (216 to 217 atoms): 920 to 1,233 s each on 16 vCPUs (AMD EPYC).", "r²SCAN relaxation of the perfect cell in VASP, with core levels and Bader charges (216 atoms): 466 s on 16 vCPUs (AMD EPYC).", "r²SCAN single point in VASP, and its Bader charges in critic2 (216 atoms): 447 s on 16 vCPUs (Intel Xeon).", "r²SCAN single points without a core hole and with each, in VASP, from a semilocal warm-up, 3 runs (216 to 217 atoms): 488 to 686 s each on 16 vCPUs (AMD EPYC, Intel Xeon).", "HSE06 single point without a core hole, in VASP, from a semilocal warm-up, 3 runs (216 to 217 atoms): 886 to 1,316 s each on 16 vCPUs (AMD EPYC).", "HSE06 single point with a core hole, in VASP, from a semilocal warm-up, 4 runs (216 to 217 atoms): 870 to 1,416 s each on 16 vCPUs (AMD EPYC, Intel Xeon).", "PBEsol single points without a core hole and with each, in VASP, from a semilocal warm-up, 3 runs (216 to 217 atoms): 297 to 445 s each on 16 vCPUs (AMD EPYC).", "PBEsol single point without a core hole, in VASP, from a semilocal warm-up (216 atoms): 156 s on 16 vCPUs (AMD EPYC)."]}